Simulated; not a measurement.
{"formula": "ScPt6Sb", "space_group": "P4/mmm", "property": "orbital make-up of the electronic states", "method": {"name": "r²SCAN, with Löwdin's projections of the states", "program": "our DFT code", "known_error": "In our tests on 61 crystals, our DFT code and VASP agreed within 0.05 eV on a centre and 1 point on a share nine times in ten, but another choice of orbitals often changes a share by 10 to 60% of itself, and typically moves a centre by 0.1 eV, or by 0.3 for an early metal's d and 0.7 for a metal's p."}, "notes": ["Our DFT code projects the states on free atoms' orbitals, made orthogonal by Löwdin's method, and our own script averages over energy, so counts and shares are approximate.", "A shell's centre is the mean energy of the middle 80% of its filled states, over all its element's atoms, and its marks are the means around their 10% and 90% points. Its count includes its share of the bonds, so a formally empty shell has one too.", "Energies are from the Fermi level, and states are counted down to −12 eV, or −17 for Sc 3d, Sb 5s and Sb 5p. A shell may have gaps between its marks, so its centre is a mean and needn't be a level. Weight in a distant band can pull a mark far out, and the centre too.", "Densities of states are of both spins, and are converged to about 5%, except beside narrow peaks and in dips. Those at the Fermi level are averaged over about 0.1 eV, so beside a steep edge they take in its tail.", "The rest of the states lies in shells that aren't named, such as most elements' outer s, or in no orbital, as between the atoms. Most metals' empty p shells aren't projected on, so their neighbours' counts and shares take in part of that weight.", "The d shell of Sc is wide enough to take in part of the neighbours' states, so its weight in the filled states and at the Fermi level can be too high.", "These states are calculated without spin–orbit coupling, which would split Pt 5d and Sb 5p."], "structure": {"cell": {"a": 3.999, "c": 8.092}, "sites": [["Sc", "1a", 0, 0, 0], ["Pt", "1c", 0.5, 0.5, 0], ["Pt", "1d", 0.5, 0.5, 0.5], ["Pt", "4i", 0, 0.5, 0.2449], ["Sb", "1b", 0, 0, 0.5]], "relaxed_in": "r²SCAN", "starting_structure": "a calculated one from the Alexandria database"}, "values": {"filled_shells": {"Sc 3d": {"electrons_per_atom": 1.8, "centre_eV": -3.5, "lower_mark_eV": -6.1, "upper_mark_eV": -1.4}, "Pt 5d": {"electrons_per_atom": 9.0, "centre_eV": -3.59, "lower_mark_eV": -5.9, "upper_mark_eV": -1.3}, "Sb 5s": {"electrons_per_atom": 1.7, "centre_eV": -10.51, "lower_mark_eV": -12.7, "upper_mark_eV": -2.2}, "Sb 5p": {"electrons_per_atom": 3.0, "centre_eV": -6.01, "lower_mark_eV": -8.2, "upper_mark_eV": -2.0}}, "states_at_the_fermi_level_per_eV_per_atom": 0.4, "mean_states_per_eV_per_atom_in_ranges_from_the_fermi_level": {"−1.5 to 0 eV": 0.57, "−0.3 to 0 eV": 0.44, "0 to 0.3 eV": 0.3, "0 to 1.5 eV": 0.47}, "shares_at_the_fermi_level_percent": {"Pt 5d": 85, "Sb 5p": 8, "Sc 3d": 2, "the rest": 5}, "states_at_the_fermi_level_per_eV_per_atom_of_its_element": {"Sc 3d": 0.075, "Pt 5d": 0.45, "Sb 5s": 0.008, "Sb 5p": 0.24}}, "ground_state": {"method": "r²SCAN", "program": "our DFT code", "energy_above_hull_meV_per_atom": 60, "magnetic_order": "none"}, "notes_on_the_results": {"notes": ["Within 1.5 eV of the Fermi level the density of states, per eV and atom and averaged over about 0.1 eV, is highest (0.81) at +0.75 eV. It stays above half of that from +0.43 to +1.08 eV. Within 1.5 eV of the Fermi level it is lowest (0.26) at +0.25 eV."]}, "run_times": {"this_property": ["Our DFT code, r²SCAN single point with density of states (8 atoms, 405 k-points, 2,312-point k-mesh for the density of states): 15 s on 16 vCPUs (AMD EPYC)."]}}